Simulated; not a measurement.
{"subject": "Diffusion of S in place of Si, with one Si vacancy, along the coincidence interface of tetragonal MoSi2(110) with two sheets of graphene", "series": ["Vacancies, alone or with a guest, diffusing along the coincidence interface of tetragonal MoSi2(110) with two sheets of graphene, in which the moving element changes", "Diffusion of S in place of Si, with one Si vacancy, along interfaces of MoSi2 (C11b), in which the liner or cap changes"], "method": "Plane-wave PAW r²SCAN+rVV10, at a cutoff of 450 eV, with no spin–orbit coupling, zero-point energy, tunnelling or entropy. The periodic cell has 124 sites and one defect, 9.0 Å from its images. Its size is fixed, as are the atoms at its second interface, 14.6 Å away through the MoSi2 and 6.7 Å on the other side. The sheets were kept from sliding as a whole. The perfect crystal's cell has 81 sites, and meshes that are about as dense. The perfect crystal's lowest form was also relaxed in r²SCAN in a cell of 432 sites. That changes its lowest energy by -0.21 eV in r²SCAN, -0.17 eV in RPBE and -0.18 eV in rev-vdW-DF2, and the segregation energies count from there. r²SCAN+rVV10 takes r²SCAN's change. RPBE+D4 takes RPBE's change. The perfect crystal's barriers are still the smaller cell's. A learned potential proposed the defect's forms and the hops between them, some of several atoms at once, from 4.5 Å into the MoSi2, where heights are negative, to 1.0 Å beyond the interface. The guest wasn't tried on the sites of the C or inside that, where it may lie lower. An optimiser of ours then relaxed on r²SCAN+rVV10's forces the forms that might be lowest, and the forms and saddles of the lowest routes, aiming at 0.03 eV/Å, on 6 k-points and with a Gaussian smearing of 0.25 eV. Those runs had no spin. Hops in which atoms pass from site to site in a ring round the cell, or that take an antisite about half its width from the rest of the defect, were left out. Each relaxed hop was traced from end to end, in steps that move no atom by more than about 1 Å, so a short one may have no points but its ends and its top. No frequencies were calculated. Each energy is a single point on 36 k-points, with a search for lower electronic states, extrapolated from a smearing of 0.15 eV. There the program solves a few k-points and interpolates to the rest, and the search's trials take a coarser mesh. The other methods are such single points on r²SCAN+rVV10's deciding structures, on 36 k-points, scaled to their own volume of MoSi2: rev-vdW-DF2 (390 eV, lengths × 1.0065) and RPBE+D4 (390 eV, lengths × 0.9919). Lengths, charges and moments are r²SCAN+rVV10's. A route is a chain of hops that carries S on without end, at least partly along the named direction, and its migration barrier is its highest point over that defect's lowest form. A guest and its vacancy or extra atom travel together, within about half the cell's width, so routes on which they part are left out. Of the host's atoms only Si was sent from site to site, so forms and routes with antisites weren't sought, though any that turned up count. They could raise or lower the barrier. Each migration barrier counts from the lowest state in its own cell, so where the interface binds the mover it can have a higher one than the crystal and still carry more.", "known_errors": "In random cases without a gap, a second search, twice as hard and on another potential, changed the easiest direction's value by 0.03 eV on average (2% of the mean value), and by over 0.1 eV in 4 of 32, and the other direction's by 0.02 eV on average (1% of the mean value), and by over 0.1 eV in 3 of 32. In tests, mostly of metals' grain boundaries, a new search in a cell of about twice the area changed the easiest direction's value by 0.15 eV on average (8% of the mean value), and by over 0.1 eV in 7 of 12, and the other direction's by 0.13 eV on average (6% of the mean value), and by over 0.1 eV in 3 of 11. One ordered boundary or interface at 0 K isn't a real one, which is more disordered and has many routes. In MoSi2 and WSi2 a defect's energy can converge slowly with the cell's size. So a weak binding's sign may differ at a lower coverage. ", "lab_check": "This sort missed its lab check, of activation energies along wires' interfaces. Differences between liners or caps were off by 0.39 eV, or 128% of their measured size. Real liners and caps are often amorphous, and ours are crystals.", "clean_interface": {"method": "r²SCAN+rVV10", "surface_cells_of_wire_and_partner": [4, 13], "angle_between_their_shortest_lattice_vectors_deg": 13.9, "wire_strain_percent": 0, "partner_principal_strains_percent": [2.1, 1.8], "wire_thickness_A": 14.6, "partner_thickness_A": 6.7, "wire_atoms_in_a_full_layer": 12, "wire_atoms_added_at_the_interface": 0, "wires_outer_layers": [{"atoms": 12, "spacing_from_the_partners_first_layer_A": 3.38}], "pairs_across_the_interface": {"Mo-C": {"shortest_A": 3.4}, "Si-C": {"shortest_A": 3.37}}, "work_of_separation_J_m2": 0.48, "work_of_parting_one_layer_within_the_wire_J_m2": 4.67, "found_by": "learned potentials' searches over translations and the number of the wire's formula units, with the lowest forms relaxed in r²SCAN+rVV10. The orientation and termination were chosen, and the interface was kept sharp."}, "in_the_perfect_crystal": [{"defect": "S in place of Si, with one Si vacancy", "searched": {"PET-MAD": {"starts": 42, "forms": 12, "paths": 23}, "r²SCAN+rVV10": {"forms": 3, "paths": 2, "further_tops_looked_at": 1}}, "forms": [{"form": "A", "S": {"neighbours_A": {"Mo": [2.46, 2.46, 2.46, 2.46]}, "next_atom_beyond_those_A": 2.85, "Voronoi_volume_A3": 15.4, "from_the_nearest_Si_site_A": 0.34, "Bader_charge_e": -0.9}, "emptiest_Si_site_before_it_was_emptied": {"neighbours_A": {"Si": [2.57, 2.62, 2.62, 2.62, 2.62, 3.2, 3.2, 3.2, 3.2], "Mo": [2.6, 2.6, 2.6, 2.6, 2.62]}, "next_atom_beyond_those_A": 4.1, "Voronoi_volume_A3": 13.3}, "nearest_atom_to_that_site_now_A": 2.23, "S_to_that_A": 2.23, "over_the_lowest_form_eV": {"r²SCAN+rVV10": 0.0}}, {"form": "B", "S": {"neighbours_A": {"Mo": [2.45, 2.56, 2.56, 2.62, 2.7], "Si": [2.66, 2.66, 2.66, 2.81, 3.07, 3.07]}, "next_atom_beyond_those_A": 3.32, "Voronoi_volume_A3": 14.9, "from_the_nearest_Si_site_A": 0.15, "Bader_charge_e": -0.87}, "emptiest_Si_site_before_it_was_emptied": {"neighbours_A": {"Si": [2.57, 2.62, 2.62, 2.62, 2.62, 3.2, 3.2, 3.2, 3.2], "Mo": [2.6, 2.6, 2.6, 2.6, 2.62]}, "next_atom_beyond_those_A": 4.1, "Voronoi_volume_A3": 13.3}, "nearest_atom_to_that_site_now_A": 2.43, "S_to_that_A": 2.5, "over_the_lowest_form_eV": {"r²SCAN+rVV10": 0.4}}, {"form": "C", "S": {"neighbours_A": {"Mo": [2.51, 2.51, 2.54, 2.54, 2.67], "Si": [2.6, 2.69, 2.69, 2.75, 2.75]}, "next_atom_beyond_those_A": 3.22, "Voronoi_volume_A3": 13.7, "from_the_nearest_Si_site_A": 0.09, "Bader_charge_e": -0.92}, "emptiest_Si_site_before_it_was_emptied": {"neighbours_A": {"Si": [2.57, 2.62, 2.62, 2.62, 2.62, 3.2, 3.2, 3.2, 3.2], "Mo": [2.6, 2.6, 2.6, 2.6, 2.62]}, "next_atom_beyond_those_A": 4.1, "Voronoi_volume_A3": 13.3}, "nearest_atom_to_that_site_now_A": 2.45, "S_to_that_A": 3.15, "over_the_lowest_form_eV": {"r²SCAN+rVV10": 0.49}}], "main_hops": [{"hop": 1, "between_forms": ["B", "B"], "atoms_that_move_A": [["S", 2.37]], "S_at_the_top": {"neighbours_A": {"Mo": [2.31, 2.36, 2.62], "Si": [2.38, 2.48]}, "next_atom_beyond_those_A": 2.94, "Voronoi_volume_A3": 16.3, "Bader_charge_e": -0.92}, "top_over_its_two_ends_eV": {"r²SCAN+rVV10": [0.73, 0.73]}, "top_over_the_lowest_form_eV": {"r²SCAN+rVV10": 1.12}}, {"hop": 2, "between_forms": ["B", "C"], "atoms_that_move_A": [["Si", 2.45]], "Si_at_the_top": {"neighbours_A": {"Si": [2.36, 2.39], "Mo": [2.38, 2.38]}, "next_atom_beyond_those_A": 2.87, "Voronoi_volume_A3": 16.4, "Bader_charge_e": 0.03}, "top_over_its_two_ends_eV": {"r²SCAN+rVV10": [0.77, 0.68]}, "top_over_the_lowest_form_eV": {"r²SCAN+rVV10": 1.17}}], "lowest_route_in_any_direction": {"hops_in_a_repeat": 10, "repeat_A": 4.53, "highest_hop": 2, "migration_barrier_eV": {"r²SCAN+rVV10": 1.17, "rev-vdW-DF2": 1.08, "RPBE+D4": 1.23}}}], "at_the_interface": [{"defect": "S in place of Si, with one Si vacancy", "searched": {"PET-MAD": {"starts": 272, "forms": 236, "paths": 233}, "r²SCAN+rVV10": {"forms": 28, "paths": 24, "further_tops_looked_at": 6}}, "forms": [{"form": "A", "S": {"height_A": -1.46, "neighbours_A": {"Mo": [2.32, 2.33, 2.46]}, "next_atom_beyond_those_A": 3.16, "Voronoi_volume_A3": 21.0, "from_the_nearest_Si_site_A": 1.28, "Bader_charge_e": -0.81}, "emptiest_Si_site_before_it_was_emptied": {"height_A": -1.68, "neighbours_A": {"Si": [2.54, 2.59, 2.64, 2.64], "Mo": [2.58, 2.59, 2.59, 2.63]}, "next_atom_beyond_those_A": 3.16, "Voronoi_volume_A3": 16.2}, "nearest_atom_to_that_site_now_A": 1.29, "S_to_that_A": 1.29, "over_the_lowest_form_eV": {"r²SCAN+rVV10": 0.0}}, {"form": "B", "S": {"height_A": -1.64, "neighbours_A": {"Mo": [2.52, 2.54, 2.55, 2.63], "Si": [2.66, 2.68, 2.79]}, "next_atom_beyond_those_A": 3.16, "Voronoi_volume_A3": 18.4, "from_the_nearest_Si_site_A": 0.07, "Bader_charge_e": -0.88}, "emptiest_Si_site_before_it_was_emptied": {"height_A": -1.66, "neighbours_A": {"Si": [2.53, 2.61, 2.63, 2.65], "Mo": [2.59, 2.6, 2.6, 2.63]}, "next_atom_beyond_those_A": 3.17, "Voronoi_volume_A3": 16.2}, "nearest_atom_to_that_site_now_A": 2.51, "S_to_that_A": 2.64, "over_the_lowest_form_eV": {"r²SCAN+rVV10": 0.26}}, {"form": "C", "S": {"height_A": -1.57, "neighbours_A": {"Mo": [2.48, 2.57, 2.57, 2.67], "Si": [2.6, 2.76, 2.78, 2.79]}, "next_atom_beyond_those_A": 3.24, "Voronoi_volume_A3": 16.7, "from_the_nearest_Si_site_A": 0.15, "Bader_charge_e": -0.85}, "emptiest_Si_site_before_it_was_emptied": {"height_A": -1.66, "neighbours_A": {"Si": [2.54, 2.61, 2.62, 2.65], "Mo": [2.59, 2.59, 2.6, 2.64]}, "next_atom_beyond_those_A": 3.17, "Voronoi_volume_A3": 16.2}, "nearest_atom_to_that_site_now_A": 2.52, "S_to_that_A": 4.44, "over_the_lowest_form_eV": {"r²SCAN+rVV10": 0.46}}, {"form": "D", "S": {"height_A": -1.67, "neighbours_A": {"Mo": [2.47, 2.47, 2.52, 2.56], "Si": [2.66, 2.69, 2.78, 2.78]}, "next_atom_beyond_those_A": 3.18, "Voronoi_volume_A3": 16.1, "from_the_nearest_Si_site_A": 0.07, "Bader_charge_e": -0.82}, "emptiest_Si_site_before_it_was_emptied": {"height_A": -1.67, "neighbours_A": {"Si": [2.53, 2.6, 2.65, 2.65], "Mo": [2.59, 2.59, 2.6, 2.63]}, "next_atom_beyond_those_A": 3.17, "Voronoi_volume_A3": 16.2}, "nearest_atom_to_that_site_now_A": 2.47, "S_to_that_A": 5.15, "over_the_lowest_form_eV": {"r²SCAN+rVV10": 0.77}}, {"form": "E", "S": {"height_A": -1.12, "neighbours_A": {"Mo": [2.3, 2.3]}, "next_atom_beyond_those_A": 2.94, "Voronoi_volume_A3": 21.7, "from_the_nearest_Si_site_A": 1.41, "Bader_charge_e": -0.75}, "emptiest_Si_site_before_it_was_emptied": {"height_A": -1.68, "neighbours_A": {"Si": [2.53, 2.6, 2.64, 2.65], "Mo": [2.58, 2.59, 2.6, 2.63]}, "next_atom_beyond_those_A": 3.16, "Voronoi_volume_A3": 16.2}, "nearest_atom_to_that_site_now_A": 1.46, "S_to_that_A": 1.46, "over_the_lowest_form_eV": {"r²SCAN+rVV10": 0.77}}], "main_hops": [{"hop": 1, "between_forms": ["E", "B"], "atoms_that_move_A": [["S", 1.43]], "S_at_the_top": {"height_A": -1.23, "neighbours_A": {"Mo": [2.38, 2.38]}, "next_atom_beyond_those_A": 2.89, "Voronoi_volume_A3": 21.2, "Bader_charge_e": -0.79}, "top_over_its_two_ends_eV": {"r²SCAN+rVV10": [0.2, 0.72]}, "top_over_the_lowest_form_eV": {"r²SCAN+rVV10": 0.97}}, {"hop": 2, "between_forms": ["one that isn't listed", "one that isn't listed"], "atoms_that_move_A": [["Si", 2.56]], "Si_at_the_top": {"height_A": -1.82, "neighbours_A": {"Mo": [2.42, 2.48], "Si": [2.45, 2.54]}, "next_atom_beyond_those_A": 2.8, "Voronoi_volume_A3": 19.9, "Bader_charge_e": 0.02}, "top_over_the_lowest_form_eV": {"r²SCAN+rVV10": 1.0}}, {"hop": 3, "between_forms": ["one that isn't listed", "D"], "atoms_that_move_A": [["Si", 2.55]], "Si_at_the_top": {"height_A": -1.82, "neighbours_A": {"Mo": [2.42, 2.49, 2.78], "Si": [2.45, 2.55, 3.01]}, "next_atom_beyond_those_A": 3.2, "Voronoi_volume_A3": 19.9, "Bader_charge_e": 0.02}, "top_over_the_lowest_form_eV": {"r²SCAN+rVV10": 1.0}}, {"hop": 4, "between_forms": ["one that isn't listed", "one that isn't listed"], "atoms_that_move_A": [["Si", 2.55]], "Si_at_the_top": {"height_A": -1.83, "neighbours_A": {"Mo": [2.42, 2.49, 2.78], "Si": [2.44, 2.56, 3.04]}, "next_atom_beyond_those_A": 3.16, "Voronoi_volume_A3": 19.8, "Bader_charge_e": 0.02}, "top_over_the_lowest_form_eV": {"r²SCAN+rVV10": 1.01}}, {"hop": 5, "between_forms": ["C", "D"], "atoms_that_move_A": [["Si", 2.57]], "Si_at_the_top": {"height_A": -1.82, "neighbours_A": {"Mo": [2.42, 2.48, 2.8], "Si": [2.45, 2.56, 3.03]}, "next_atom_beyond_those_A": 3.15, "Voronoi_volume_A3": 19.9, "Bader_charge_e": 0.02}, "top_over_its_two_ends_eV": {"r²SCAN+rVV10": [0.57, 0.25]}, "top_over_the_lowest_form_eV": {"r²SCAN+rVV10": 1.03}}], "lowest_route_along_[-111]": {"hops_in_a_repeat": 24, "repeat_A": {"[-111]": 4.53, "the normal to [-111]": 7.82}, "highest_hop": 5, "migration_barrier_eV": {"r²SCAN+rVV10": 1.03, "rev-vdW-DF2": 0.87, "RPBE+D4": 0.82}}, "lowest_route_along_the_normal_to_[-111]": {"hops_in_a_repeat": 24, "repeat_A": {"[-111]": 4.53, "the normal to [-111]": 7.82}, "highest_hop": 5, "migration_barrier_eV": {"r²SCAN+rVV10": 1.03, "rev-vdW-DF2": 0.87, "RPBE+D4": 0.82}}}], "result": {"in the perfect crystal": {"migration_barrier_eV": {"r²SCAN+rVV10": 1.17, "rev-vdW-DF2": 1.08, "RPBE+D4": 1.23}}, "along [-111]": {"migration_barrier_eV": {"r²SCAN+rVV10": 1.03, "rev-vdW-DF2": 0.87, "RPBE+D4": 0.82}}, "along the normal to [-111]": {"migration_barrier_eV": {"r²SCAN+rVV10": 1.03, "rev-vdW-DF2": 0.87, "RPBE+D4": 0.82}}, "segregation_energy_eV_negative_if_bound": {"r²SCAN+rVV10": -1.98, "rev-vdW-DF2": -1.91, "RPBE+D4": -2.28}, "easiest_top_over_the_lowest_state_in_the_perfect_crystal_eV": {"r²SCAN+rVV10": -0.96, "rev-vdW-DF2": -1.04, "RPBE+D4": -1.46}, "easiest_direction_less_the_perfect_crystal_eV": {"r²SCAN+rVV10": -0.15, "rev-vdW-DF2": -0.21, "RPBE+D4": -0.41}, "agreement": "The methods agree on the sign. In r²SCAN+rVV10, rev-vdW-DF2 and RPBE+D4 the migration barrier is lower along the interface. They span 0.26 eV, or 63% of the largest.", "with_the_segregation_energy_counted": {"about": "That difference plus the segregation energy is the change in the activation energy of the flux that this defect carries, while it's dilute and in equilibrium with the perfect crystal. A strongly bound one soon fills its sites, and then gains less. Another defect may carry more.", "easiest_direction_less_the_perfect_crystal_eV": {"r²SCAN+rVV10": -2.13, "rev-vdW-DF2": -2.12, "RPBE+D4": -2.69}, "agreement": "The methods agree on the sign. In r²SCAN+rVV10, rev-vdW-DF2 and RPBE+D4 that flux has a lower activation energy along the interface. They span 0.57 eV, or 21% of the largest."}, "log10_rates": {"about": "The common logarithm of (kT/h) exp(−E/kT), per second, with that migration barrier as E. The prefactor is assumed, and entropies and correlation are left out, so it may be off by a few powers of ten. It's for a defect that is already there.", "at_100_C": {"easiest direction": {"r²SCAN+rVV10": -1.0, "rev-vdW-DF2": 1.1, "RPBE+D4": 1.8, "spread": 2.8}, "perfect crystal": {"r²SCAN+rVV10": -2.9, "rev-vdW-DF2": -1.7, "RPBE+D4": -3.7, "spread": 2.0}}, "at_400_C": {"easiest direction": {"r²SCAN+rVV10": 5.4, "rev-vdW-DF2": 6.6, "RPBE+D4": 7.0, "spread": 1.6}, "perfect crystal": {"r²SCAN+rVV10": 4.4, "rev-vdW-DF2": 5.1, "RPBE+D4": 3.9, "spread": 1.2}}}}, "structures": {"of": "S in place of Si, with one Si vacancy, at the interface, relaxed in r²SCAN+rVV10", "cell_A": [[9.0194, 0.0, 0.0], [4.4882, 7.8234, 0.0], [0.1431, -0.2157, 21.3268]], "interface_at_z_A": 10.66, "symbols": "Mo Mo Mo Mo C C C C C C C C C C C C C C C C C C C C C C C C C C Si Si Si Si Si Si Si Si Mo Mo Mo Mo Mo Mo Mo Mo Mo Mo Mo Mo Mo Mo Mo Mo Mo Mo Mo Mo C C C C C C C C C C C C C C C C C C C C C C C C C C Si Si Si Si Si Si Si Si Si Si Si Si Si Si Si Si Si Si Si Si Si Si Si Si Si Si Si Si Si Si Si Si Si Si Si Si Si Si S", "lowest_form_A": [[5.04, 6.82, 19.1], [9.53, 6.83, 19.11], [2.79, 2.92, 19.11], [7.3, 2.9, 19.11], [2.66, 0.58, 15.69], [3.69, 1.58, 15.7], [3.34, 2.98, 15.72], [4.38, 3.99, 15.7], [4.03, 5.39, 15.7], [5.07, 6.4, 15.72], [5.08, 1.18, 15.7], [6.12, 2.18, 15.69], [5.77, 3.59, 15.69], [6.81, 4.59, 15.68], [6.46, 5.99, 15.69], [7.5, 7.0, 15.69], [7.51, 1.78, 15.69], [8.55, 2.78, 15.69], [8.2, 4.19, 15.68], [9.24, 5.19, 15.68], [8.88, 6.6, 15.71], [9.92, 7.6, 15.71], [9.94, 2.38, 15.69], [10.97, 3.39, 15.7], [10.62, 4.79, 15.68], [11.66, 5.79, 15.69], [11.31, 7.2, 15.7], [7.86, 0.38, 15.69], [0.23, -0.02, 15.7], [1.27, 0.98, 15.69], [2.82, 0.32, 19.05], [9.53, 1.59, 19.06], [7.34, 0.31, 19.06], [5.02, 1.59, 19.06], [5.07, 4.23, 19.06], [11.77, 5.51, 19.04], [9.58, 4.23, 19.07], [7.26, 5.5, 19.06], [6.16, 4.87, 21.31], [10.68, 4.87, 21.31], [3.92, 0.96, 21.31], [8.43, 0.95, 21.31], [7.16, 3.13, 2.23], [2.65, 3.13, 2.22], [9.4, 7.04, 2.22], [4.89, 7.04, 2.22], [8.28, 1.18, 4.48], [3.78, 1.17, 4.48], [10.53, 5.08, 4.48], [6.03, 5.08, 4.49], [4.89, 7.04, 6.69], [9.4, 7.04, 6.7], [2.65, 3.13, 6.7], [7.16, 3.13, 6.75], [5.99, 5.13, 8.92], [10.62, 5.12, 8.95], [3.7, 1.11, 8.95], [8.32, 1.14, 8.91], [2.66, 0.56, 12.34], [4.05, 0.16, 12.34], [3.35, 2.97, 12.36], [4.74, 2.57, 12.36], [4.04, 5.38, 12.35], [5.42, 4.97, 12.33], [5.09, 1.16, 12.36], [6.48, 0.76, 12.36], [5.78, 3.57, 12.36], [7.16, 3.17, 12.37], [6.46, 5.98, 12.33], [7.85, 5.58, 12.35], [7.51, 1.76, 12.36], [8.9, 1.36, 12.34], [8.2, 4.17, 12.35], [9.59, 3.77, 12.34], [8.89, 6.58, 12.35], [10.28, 6.18, 12.33], [9.94, 2.37, 12.35], [2.31, 1.97, 12.35], [10.63, 4.77, 12.32], [3.0, 4.37, 12.34], [11.32, 7.18, 12.36], [12.7, 6.78, 12.35], [0.24, -0.04, 12.35], [6.11, 7.38, 12.35], [8.43, 6.18, 21.28], [6.14, 7.47, 21.28], [3.92, 6.18, 21.28], [10.65, 7.47, 21.28], [6.19, 2.27, 21.28], [3.9, 3.56, 21.28], [1.68, 2.27, 21.28], [8.41, 3.55, 21.28], [9.41, 4.43, 2.24], [7.14, 5.73, 2.24], [4.9, 4.43, 2.24], [11.65, 5.73, 2.24], [7.17, 0.52, 2.23], [4.9, 1.82, 2.24], [2.66, 0.52, 2.23], [9.41, 1.82, 2.23], [1.52, 2.48, 4.49], [8.28, 3.78, 4.52], [6.03, 2.48, 4.52], [3.77, 3.77, 4.49], [3.77, 6.39, 4.48], [10.52, 7.69, 4.49], [8.28, 6.39, 4.49], [6.01, 7.69, 4.48], [2.67, 0.52, 6.75], [9.41, 1.82, 6.77], [7.16, 0.52, 6.77], [4.9, 4.43, 6.77], [11.65, 5.73, 6.75], [9.42, 4.44, 6.85], [7.14, 5.74, 6.77], [8.36, 6.31, 8.95], [6.01, 7.69, 8.92], [12.78, 6.4, 8.93], [10.46, 7.73, 8.95], [4.89, 1.82, 6.85], [3.78, 3.68, 8.95], [1.52, 2.56, 8.96], [7.15, 3.13, 9.21]], "top_of_the_easiest_route_A": [[5.04, 6.82, 19.1], [9.53, 6.83, 19.11], [2.79, 2.92, 19.11], [7.3, 2.9, 19.11], [2.66, 0.58, 15.69], [3.69, 1.58, 15.7], [3.34, 2.98, 15.72], [4.38, 3.99, 15.7], [4.03, 5.39, 15.7], [5.07, 6.4, 15.72], [5.08, 1.18, 15.7], [6.12, 2.18, 15.69], [5.77, 3.59, 15.69], [6.81, 4.59, 15.68], [6.46, 5.99, 15.69], [7.5, 7.0, 15.69], [7.51, 1.78, 15.69], [8.55, 2.78, 15.69], [8.2, 4.19, 15.68], [9.24, 5.19, 15.68], [8.88, 6.6, 15.71], [9.92, 7.6, 15.71], [9.94, 2.38, 15.69], [10.97, 3.39, 15.7], [10.62, 4.79, 15.68], [11.66, 5.79, 15.69], [11.31, 7.2, 15.7], [7.86, 0.38, 15.69], [0.23, -0.02, 15.7], [1.27, 0.98, 15.69], [2.82, 0.32, 19.05], [9.53, 1.59, 19.06], [7.34, 0.31, 19.06], [5.02, 1.59, 19.06], [5.07, 4.23, 19.06], [11.77, 5.51, 19.04], [9.58, 4.23, 19.07], [7.26, 5.5, 19.06], [6.17, 4.86, 21.32], [10.68, 4.87, 21.31], [3.92, 0.96, 21.31], [8.43, 0.95, 21.31], [7.16, 3.12, 2.23], [2.65, 3.12, 2.23], [9.4, 7.04, 2.23], [4.89, 7.04, 2.23], [8.3, 1.17, 4.49], [3.78, 1.16, 4.49], [10.52, 5.09, 4.49], [6.02, 5.08, 4.49], [4.9, 7.03, 6.72], [9.42, 7.05, 6.75], [2.66, 3.13, 6.72], [7.16, 3.12, 6.73], [6.0, 5.09, 8.97], [10.53, 5.21, 8.93], [3.87, 1.09, 8.94], [8.12, 1.02, 8.93], [2.66, 0.56, 12.33], [4.05, 0.16, 12.32], [3.35, 2.97, 12.34], [4.74, 2.57, 12.35], [4.04, 5.38, 12.34], [5.42, 4.97, 12.31], [5.09, 1.16, 12.33], [6.48, 0.76, 12.34], [5.78, 3.57, 12.34], [7.17, 3.17, 12.34], [6.46, 5.98, 12.32], [7.85, 5.58, 12.33], [7.52, 1.76, 12.33], [8.91, 1.36, 12.32], [8.2, 4.17, 12.34], [9.59, 3.77, 12.32], [8.89, 6.58, 12.33], [10.28, 6.18, 12.32], [9.94, 2.37, 12.33], [2.31, 1.97, 12.34], [10.63, 4.77, 12.31], [3.0, 4.37, 12.33], [11.32, 7.18, 12.34], [12.7, 6.78, 12.34], [0.24, -0.04, 12.34], [6.11, 7.38, 12.34], [8.43, 6.18, 21.28], [6.14, 7.46, 21.28], [3.92, 6.18, 21.28], [10.65, 7.46, 21.28], [6.19, 2.26, 21.28], [3.9, 3.55, 21.28], [1.68, 2.27, 21.28], [8.41, 3.55, 21.28], [9.41, 4.43, 2.23], [7.14, 5.73, 2.24], [4.9, 4.43, 2.24], [11.65, 5.73, 2.23], [7.17, 0.52, 2.24], [4.9, 1.82, 2.24], [2.66, 0.52, 2.23], [9.41, 1.82, 2.23], [1.53, 2.47, 4.5], [8.28, 3.77, 4.5], [6.05, 2.48, 4.5], [3.76, 3.77, 4.53], [3.78, 6.38, 4.48], [10.51, 7.68, 4.48], [8.27, 6.39, 4.49], [6.02, 7.68, 4.5], [2.66, 0.55, 6.8], [9.41, 1.77, 6.82], [7.18, 0.52, 6.69], [4.89, 1.83, 6.77], [4.91, 4.42, 6.81], [11.67, 5.72, 6.75], [9.43, 4.47, 6.75], [7.12, 5.7, 6.77], [8.14, 6.31, 8.91], [5.94, 7.88, 8.98], [12.92, 6.27, 8.97], [6.03, 2.62, 8.97], [3.58, 3.66, 9.01], [-0.03, 3.28, 8.85], [10.4, 7.65, 9.04]]}, "run_times": ["r²SCAN+rVV10 stresses of the perfect crystal, for its lattice, in the DFT code (3 atoms): 45 s on 16 vCPUs (AMD EPYC).", "search for forms and paths on the learned potential PET-MAD (123 atoms): 1,009 s on 16 vCPUs (AMD EPYC).", "r²SCAN+rVV10 relaxations of forms, paths and saddles in the DFT code, 15 runs (123 atoms): 20 to 141 s each on one H100.", "force constants on the learned potential PET-MAD, from which DFT's optimiser starts, 12 runs (123 atoms): 50 to 171 s each on 8 vCPUs (AMD EPYC, Intel Xeon).", "search for forms and paths on the learned potential PET-MAD, 10 runs (80 to 123 atoms): 2 to 229 s each on 8 vCPUs (AMD EPYC, Intel Xeon).", "r²SCAN+rVV10 single point, with a search for lower electronic states, in the DFT code, 17 runs (80 to 124 atoms): 287 to 1,730 s each on 8 vCPUs (AMD EPYC, AMD EPYC 9755).", "rev-vdW-DF2 stresses of the perfect crystal, for its lattice, in the DFT code (3 atoms): 36 s on 16 vCPUs (Intel Xeon).", "rev-vdW-DF2 single point, with a search for lower electronic states, in the DFT code, 10 runs (80 to 124 atoms): 112 to 421 s each on 8 vCPUs (AMD EPYC, AMD EPYC 9755, Intel Xeon).", "RPBE+D4 stresses of the perfect crystal, for its lattice, in the DFT code (3 atoms): 41 s on 16 vCPUs (AMD EPYC).", "RPBE+D4 single point, with a search for lower electronic states, in the DFT code, 8 runs (80 to 124 atoms): 153 to 289 s each on 8 vCPUs (AMD EPYC, AMD EPYC 9755).", "r²SCAN+rVV10 relaxations of forms, paths and saddles in the DFT code, 4 runs (80 atoms): 86 to 645 s each on 8 vCPUs (AMD EPYC 9755).", "r²SCAN relaxation (80 atoms): 58 s on 8 vCPUs (AMD EPYC).", "r²SCAN single point, with a search for lower electronic states, in the DFT code, 2 runs (80 to 81 atoms): 231 to 248 s each on 8 vCPUs (AMD EPYC).", "PBEsol stresses of the perfect crystal, for its lattice, in the DFT code (3 atoms): 20 s on 16 vCPUs (AMD EPYC).", "PBEsol single point, with a search for lower electronic states, in the DFT code, 2 runs (80 to 81 atoms): 78 to 146 s each on 8 vCPUs (AMD EPYC, Intel Xeon).", "RPBE stresses of the perfect crystal, for its lattice, in the DFT code (3 atoms): 19 s on 16 vCPUs (AMD EPYC).", "RPBE single point, with a search for lower electronic states, in the DFT code, 2 runs (80 to 81 atoms): 89 to 99 s each on 8 vCPUs (AMD EPYC).", "r²SCAN relaxation (431 atoms): 15 s on one H100.", "r²SCAN single point, with a search for lower electronic states, in the DFT code, 2 runs (431 to 432 atoms): 53 to 69 s each on one H100.", "PBEsol single point, with a search for lower electronic states, in the DFT code, 2 runs (431 to 432 atoms): 21 to 35 s each on one H100.", "RPBE single point, with a search for lower electronic states, in the DFT code, 2 runs (431 to 432 atoms): 21 to 32 s each on one H100.", "rev-vdW-DF2 single point, with a search for lower electronic states, in the DFT code, 2 runs (431 to 432 atoms): 26 to 34 s each on one H100."]}